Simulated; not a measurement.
{"formula": "KSrMnBr5", "space_group": "C2/c", "property": "magnetic ordering temperature, exchange couplings and magnons", "method": {"name": "r²SCAN+U+rVV10 (U = 1.7 eV on Mn) fit to collinear orders' energies, with a classical Monte Carlo", "program": "The DFT code and UppASD 6.0.2", "known_error": "On oxides and fluorides with a U it was mostly too low, and came within a quarter of the measured ordering temperature for 7 of 9 in our first test but only 1 of 11 in a second, where it gave 0.1 to 2 times the measured one, and it was far too high for a ferromagnetic iodide."}, "notes": ["These values belong to the calculated collinear order, which may well not be the real one, and another order would have others.", "The couplings are from the energies of collinear orders, with the relaxed crystal held. 12 runs were made, in cells of up to 32 atoms. The k-meshes have 8 to 18 points.", "The Curie–Weiss temperature is much rougher than an ordering temperature, and can have the wrong sign where couplings compete.", "With the same couplings, quantum spins S would have mean-field and Curie–Weiss temperatures (S + 1)/S times as large as these classical ones.", "With a U the couplings and magnons may still be too strong. Classical spins order too low, which can hide that in the temperature.", "The remaining notes are on the crystal's structure and ground state.", "In our tests on five chlorides and bromides, the gap in r²SCAN with a U was up to 1.5 eV too narrow.", "r²SCAN+U+rVV10 can choose the wrong magnetic order, or give one to a crystal that really has none."], "caution": "Some of these results are doubtful; see the notes after them.", "structure": {"cell": {"a": 9.45, "b": 12.79, "c": 10.339, "beta": 112.25}, "sites": [["K", "4e", 0, 0.3571, 0.25], ["Sr", "4a", 0, 0, 0], ["Mn", "4e", 0, 0.6817, 0.25], ["Br", "4e", 0, 0.1075, 0.25], ["Br", "8f", 0.1387, 0.2075, 0.6361], ["Br", "8f", 0.1678, 0.4344, 0.9466]], "relaxed_in": "r²SCAN+U+rVV10 (U = 1.7 eV on Mn)", "starting_structure": "a calculated one from the Alexandria database"}, "values": {"curie_temperature_K": null}, "ground_state": {"method": "r²SCAN+U+rVV10", "program": "dft", "energy_above_hull_meV_per_atom": 80, "magnetic_order": "ferromagnetic", "kind_of_order_is_decided_in_this_method": false}, "notes_on_the_results": {"notes": ["The fit is too poor for any of the figures below to be given as a value. Such a misfit comes from couplings of more than two spins, from orbitals that are filled differently in different orders, or from longer couplings than could be fitted.", "They are fitted to E = −Σ J e·e over pairs of unit vectors, so a positive J favours parallel spins. There are 4 couplings, out to 8.4 Å, which take in those of longer bonds. Of the couplings, 2 are too small to tell from none, and taken as none. The fit misses the energies by 0.02 meV per spin, where those energies span 0.28 meV per spin. The spins are Mn 5.0 μB, by the orders' net moments.", "The chief couplings in meV, each with the first atom's number of such neighbours: Mn–Mn −0.05 (4 at 7.95 Å), −0.03 (2 at 8.40 Å).", "All of one atom's couplings add up to: Mn −0.27 meV.", "Cooled in UppASD, the model ends in another collinear order, 0.27 meV per spin below this order. In that state the Mn–Mn pairs at 7.95 Å that are parallel in this order have a mean cosine of −1.00, and the Mn–Mn pairs at 8.40 Å that are parallel in this order have a mean cosine of −1.00.", "In a classical Monte Carlo (UppASD) the cooled state orders at 0.73 K, against 1.0 K in mean field. That state isn't the collinear order that was calculated. The Curie–Weiss temperature is −1.0 K for these classical spins.", "The remaining notes are on the crystal's structure and ground state.", "The magnetic order is undecided, since the lowest states are too close to rank with confidence.", "The gap depends on the order: in r²SCAN+U+rVV10 and on the same k-points, another state, with opposed spins and no net moment, has a gap that is 0.26 eV wider."]}, "run_times": {"this_property": ["r²SCAN+U+rVV10 single point, 12 runs (spin-polarised): from 9 s (16 atoms, 18 k-points) to 42 s (32 atoms, 12 k-points) on 16 vCPUs (Intel Xeon), summing to 4.0 min.", "UppASD, classical Heisenberg Monte Carlo temperature scan with the model's ground state (2 spins and 6 couplings per cell, supercells of some thousands of spins): 27 s on 16 vCPUs (AMD EPYC).", "Together these used 71 vCPU-minutes."]}}